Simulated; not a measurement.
{"formula": "PaTl3Po4", "space_group": "Cmmm", "property": "effective masses", "method": {"name": "r²SCAN+rVV10 without spin–orbit coupling or phonons, as the bare bands' conductivity masses, averaged over each edge's carriers at 300 K", "program": "The DFT code and BoltzTraP2 26.3.1"}, "notes": ["A carrier's mass is the harmonic mean over directions.", "The distance to the next band is the least at one k-point, among the states within 0.1 eV of the edge.", "In reality an actinide's 5f bands are much changed by spin–orbit coupling and by correlation, which are left out, so the figures for any edge that is made of them are only a rough guide.", "Coordinates of k are in the reciprocal axes of the conventional cell.", "The remaining notes are on the crystal's structure and ground state.", "Nearly all the compounds of Po from which the hull is built are copies of like elements' compounds, so a missing competing phase is likelier than usual.", "Few compounds of Pa have been made, so a missing competing phase is likelier than usual.", "Without spin–orbit coupling, the gap in r²SCAN+rVV10 of a compound of Pb, Bi or Po can be far wider than the real one, as it is in PbTe and Bi₂Te₃.", "With spin–orbit coupling a gap in r²SCAN+rVV10 is usually too narrow, so it needn't be nearer the real one than the gap without."], "caution": "Some of these results are doubtful; see the notes after them.", "values": {"electron_mass_mₑ": 7.9, "electron_masses_by_direction_mₑ": {"along c": 5.1, "along a": 6.8, "along b": 28}, "electron_density_of_states_mass_mₑ": 8.0, "effective_density_of_conduction_states_at_300_K_per_cm3": 5.7e+20, "conduction_bottom_at": "zone-boundary point k = (0, 1, 0.5)", "distance_to_the_next_conduction_band_eV": 0.03, "hole_mass_mₑ": 0.48, "hole_masses_by_direction_mₑ": {"along c": 0.27, "along a": 0.45, "along b": 4.1}, "hole_density_of_states_mass_mₑ": 0.74, "effective_density_of_valence_states_at_300_K_per_cm3": 1.6e+19, "valence_top_at": "zone-boundary point k = (0, 1, 0)", "distance_to_the_next_valence_band_eV": 0.67}, "structure": {"cell": {"a": 9.827, "b": 13.385, "c": 4.6}, "sites": [["Pa", "2a", 0, 0, 0], ["Tl", "2b", 0.5, 0, 0], ["Tl", "4f", 0.25, 0.25, 0.5], ["Po", "4h", 0.2198, 0, 0.5], ["Po", "4i", 0, 0.2255, 0]], "relaxed_in": "r²SCAN+rVV10", "starting_structure": "a guess, made by putting other elements into another crystal's structure, with its cell estimated from like compounds, by learned potentials and a fit to DFT's volumes"}, "ground_state": {"method": "r²SCAN+rVV10", "program": "dft", "energy_above_hull_meV_per_atom": 22, "magnetic_order": "none"}, "notes_on_the_results": {"notes": ["HSE06 puts the conduction bottom near k = (0, 0.67, 0.33), so the electrons' masses may differ from these.", "Spin–orbit coupling may invert these bands, which would make these masses false.", "The remaining notes are on the crystal's structure and ground state.", "Spin–orbit coupling takes the ground state's density of states at the Fermi level from 0.00 to 0.57 per eV per atom."], "on_the_method": {"known_error": "We have no test on bands as narrow as its electrons', whose masses depend strongly on the functional, and whose real carriers often hop as small polarons."}}, "run_times": {"this_property": ["r²SCAN+rVV10 single point with band energies, 2 runs (8 atoms, 80 k-points): 68 s (bands at 1 k-point) and 95 s (bands at 42 k-points) on 4 vCPUs (Intel Xeon).", "r²SCAN+rVV10 single point with band energies, 5 runs (8 atoms, 80 k-points): from 25 s to 48 s (both of those: bands at 320 k-points) on 16 vCPUs, summing to 3.2 min.", "BoltzTraP2, band interpolation and Boltzmann transport (8 atoms, 5 bands, 756 irreducible k-points): 29 s on 4 vCPUs (AMD EPYC).", "Together these used 65 vCPU-minutes."]}}